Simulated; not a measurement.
{"formula": "YSeF", "space_group": "P2_1/m", "property": "point defect", "of": {"defect": "N on Se's site", "site": ["Se", "2e", 0.5868, 0.25, 0.7708]}, "method": {"name": "DD-RSH-CAM supercell at one k-point, with the atoms held where r²SCAN left them after a search in PBEsol, and corrected for its size", "program": "VASP 6.6.1, with our DFT code for the band gap and the permittivities, and pydefect 0.10.1 for the correction", "known_error": "Four deep acceptors' levels were 0.4 to 1.2 eV deeper than measured."}, "notes": ["Only the nearest neighbours are listed, so longer bonds may be left out.", "The remaining notes are on the crystal's structure and ground state.", "The gap in r²SCAN is typically 20 to 30% too narrow, by our tests."], "caution": "Some of these results are doubtful; see the notes after them.", "structure": {"cell": {"a": 9.982, "b": 4.086, "c": 13.033, "beta": 104.73}, "sites": [["Y", "2e", 0.0389, 0.25, 0.3799], ["Y", "2e", 0.377, 0.25, 0.8864], ["Y", "2e", 0.5443, 0.25, 0.3726], ["Y", "2e", 0.8831, 0.25, 0.8609], ["Se", "2e", 0.1602, 0.25, 0.9885], ["Se", "2e", 0.3289, 0.25, 0.4819], ["Se", "2e", 0.5868, 0.25, 0.7708], ["Se", "2e", 0.7579, 0.25, 0.2642], ["F", "2e", 0.0859, 0.25, 0.2062], ["F", "2e", 0.5503, 0.25, 0.0444], ["F", "2e", 0.9128, 0.25, 0.6935], ["F", "2e", 1.0189, 0.25, 0.5501]], "relaxed_in": "r²SCAN", "starting_structure": "a calculated one from the Materials Project"}, "values": {"host_band_gap_eV": 3.71, "stable_charges": [1, 0, -1], "transition_levels": [{"charges": "+1/0", "above_valence_band_eV": 1.08, "below_conduction_band_eV": 2.63}, {"charges": "0/-1", "above_valence_band_eV": 1.1, "below_conduction_band_eV": 2.61}]}, "ground_state": {"method": "r²SCAN", "program": "our DFT code", "energy_above_hull_meV_per_atom": 12, "magnetic_order": "none"}, "notes_on_the_results": {"notes": ["Charges from +1 to −1 were calculated, in a supercell of 72 atoms whose images lie 10.0 Å apart. There, at one mean-value k-point, away from Γ, VASP relaxed eleven defect structures with PBEsol, and then, with r²SCAN, the best at each charge that the defect held. A relaxation stops, often at its first step in the second functional, once it is predicted to gain under 4 meV more in the first or 8 meV in the second, and that gain is counted. One that runs out of steps may have up to 50 meV left. The size correction (after Kumagai and Oba) uses a static permittivity of 12.8 to 13.7 by axis. Of three sites it is on the one that is lowest at a charge of −1, by 0.15 and 0.29 eV in PBEsol. Its other charges were started only there, and on another site its levels may differ. Of the four sites that Se has, only three were calculated.", "VASP then ran DD-RSH-CAM on three of the defect's structures and on the perfect cell, with the atoms held. Those are the states that were stable in r²SCAN or might become so, and the hybrid hasn't tested any other charge. The valence-band top is the perfect cell's highest level, moved by r²SCAN's step from its k-point to the true top, and the gap of 3.7 eV is DD-RSH-CAM's by our DFT code. DD-RSH-CAM's share of exact exchange falls from 100% at short range to 21% at long range, which is the inverse of the crystal's electronic permittivity, and is half way between at 0.4 Å.", "As the Fermi level rises through the gap, the defect's charge goes from +1 to 0, then −1. (+1/0) lies 1.08 eV above the valence-band top and 2.63 eV below the conduction-band bottom. (0/−1) lies 1.10 eV above the valence-band top and 2.61 eV below the conduction-band bottom.", "Counting from the valence-band top, the study from r²SCAN's energies, in HSE06's gap of 3.1 eV, has (+1/0) unsettled at 0.04 eV; (0/−1) at 0.89 eV. That puts (0/−1) 2.16 eV below HSE06's conduction-band bottom. That study's energy at a charge of 0 isn't plain r²SCAN's, whose self-interaction tends to spread a carrier. The trapped hole's energy is taken from its orbital, as calculated in the same structure without that carrier.", "At a charge of −1, it has 4 Y at 2.33 to 2.46 Å, where Se had 4 Y at 2.85 to 2.89 Å, and lies 0.3 Å off the site, and one Y atom has moved 0.8 Å towards the defect's site. At a charge of 0, with one unpaired electron and 77% of the atoms' spin on one Se, it has 4 Y at 2.25 to 2.36 Å, where Se had 4 Y at 2.85 to 2.89 Å, and lies 0.4 Å off the site, and one Y atom has moved 1.0 Å towards the defect's site. At a charge of +1, it has 4 Y at 2.24 to 2.36 Å, where Se had 4 Y at 2.85 to 2.89 Å, and lies 0.4 Å off the site, and one Y atom has moved 1.0 Å towards the defect's site, and two Se have formed a bond of 2.42 Å.", "With self-interaction taken out, the study in r²SCAN traps a hole 0.89 eV from the valence-band top, at a charge of 0. Methods can differ by half an eV or more on such a carrier, even on one structure.", "The charge 0 is stable by only 0.01 eV, which is within this method's error, so it may not be stable at all. In our tests on seven alkali halides, DD-RSH-CAM's gap was within 0.45 eV of the measured one in five, and 0.8 and 1.3 eV too wide in the two fluorides. So this gap may be too wide, and levels may lie nearer one edge or both than is given."]}, "run_times": {"this_property": ["Our DFT code, r²SCAN DFPT permittivity and Born charges with their ground state (24 atoms, 36 k-points, further k-points of its own for the field's response): 75 s on 16 vCPUs (AMD EPYC).", "Our DFT code, RPA@r²SCAN dielectric matrix at one q-point with its ground state (24 atoms, 2 k-points, 2,145 empty bands, 100 eV screening cutoff): 92 s on 16 vCPUs (AMD EPYC).", "Our DFT code, DD-RSH-CAM single point (24 atoms, 18 k-points): 3.8 min on 16 vCPUs (AMD EPYC).", "Our DFT code, DD-RSH-CAM's screened stand-in single point with band energies (24 atoms, 18 k-points, bands at 2 k-points): 4.6 min on 16 vCPUs (AMD EPYC).", "Our DFT code, r²SCAN single point (24 atoms, 18 k-points): 19 s on 4 vCPUs (AMD EPYC).", "Our DFT code, HSE06 single point with band energies (24 atoms, 18 k-points, bands at 2 k-points): 4.5 min on 16 vCPUs (AMD EPYC).", "Our DFT code, r²SCAN single point with band energies (24 atoms, 36 k-points, bands at 4 k-points): 11 s on 16 vCPUs (AMD EPYC).", "Our DFT code, r²SCAN DFPT Γ-point phonons, permittivity and Born charges with their ground state (24 atoms, 36 k-points, further k-points of its own for the field's response): 3.0 min on 16 vCPUs (AMD EPYC).", "pydefect, finite-size charge corrections, 21 runs: 2 to 4 s each on 4 vCPUs, summing to 52 s.", "Its runs, timed or not, include those on the perfect crystal, and the semilocal search for the defect's structures."]}}